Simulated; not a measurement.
{"formula": "K2ZnSn2Se6", "space_group": "P4/ncc", "property": "relaxed structure and ground state", "method": {"name": "r²SCAN0", "program": "dft", "in_general": "The crystal is relaxed with density functional theory in a plane-wave PAW code, using r²SCAN0, a hybrid of r²SCAN with a quarter of exact exchange, with spin. DFT starts from a learned potential's guess (PET-MAD or PET-OMat) where that lies near the starting structure, and from the starting structure too where the guess goes far. A few collinear magnetic orders are tried wherever a moment survives, and the relaxation keeps the starting symmetry unless such an order lowers it. All this is at 0 K, for perfectly ordered crystals, without zero-point energy, spin–orbit coupling, a Hubbard U or long-range dispersion forces. Here r²SCAN relaxes each crystal first and searches its magnetic orders. r²SCAN0 then relaxes it again on a coarser k-mesh, and its energy is corrected to the usual mesh by the change that r²SCAN shows between the two. In HSE06, where we tested it, that leaves an error of about 2 meV per atom in an insulator, and up to 20 in a metal. Where both functionals give a crystal no moments and a gap of over 0.15 eV, and r²SCAN shows that the coarser mesh displaces its structure, that is corrected in the same way.", "caveats": ["Here k is in the reciprocal axes of the conventional cell. r²SCAN0 is meant for wide gaps. In our tests, those that it put under 5 eV were 0.8 eV too wide on average."]}, "structure": {"origin_choice": 2, "cell": {"a": 8.278, "c": 19.64}, "sites": [["K", "4c", 0.25, 0.25, 0.0269], ["K", "4c", 0.25, 0.25, 0.3237], ["Zn", "4b", 0.75, 0.25, 0], ["Sn", "8e", 0.75, 0.25, 0.1616], ["Se", "8f", 0.0887, 0.9113, 0.25], ["Se", "16g", 0.0745, 0.5966, 0.0815]], "relaxed_in": "r²SCAN0", "starting_structure": "a measured one from the Crystallography Open Database", "before_relaxation": {"space_group": "P4/ncc", "origin_choice": 2, "cell": {"a": 8.151, "c": 19.57}, "sites": [["K", "4c", 0.25, 0.25, 0.0252], ["K", "4c", 0.25, 0.25, 0.3234], ["Zn", "4b", 0.75, 0.25, 0], ["Sn", "8e", 0.75, 0.25, 0.1617], ["Se", "8f", 0.0853, 0.9147, 0.25], ["Se", "16g", 0.0711, 0.5924, 0.0815]]}}, "values": {"volume_Å3_per_atom": 30.59, "density_g_per_cm3": 4.22, "formation_energy_eV_per_atom": -0.926, "band_gap_eV": 3.56, "least_direct_gap_eV": 3.61, "magnetic_order": "none"}, "measured": ["Measured at an unlisted temperature: a = 8.151 Å and c = 19.570 Å (Zhou et al., Dalton Transactions, 2016; COD 7038846). The relaxed volume is 3.5% larger. In the measured cell, the relaxed fractional coordinates put every atom within 0.05 Å of its measured place."], "notes_on_the_results": {"notes": ["Relaxed K₂ZnSn₂Se₆: space group P4/ncc, 44 atoms in the primitive cell, 30.59 Å³ per atom, 4.22 g/cm³", "Neighbours: K1 has 8 Se (4 at 3.39 and 4 at 3.66 Å). K2 has 8 Se (4 at 3.43 and 4 at 3.51 Å). Zn has 4 Se at 2.51 Å [ZnSe₄ tetrahedron, angles 101 to 114°]. Sn has 4 Se (2 at 2.49 and 2 at 2.57 Å) [SnSe₄ tetrahedron, angles 95 to 118°]. Se1 has 2 Sn at 2.57 Å (85° apart) and 2 K at 3.43 Å. Se2 has 1 Sn at 2.49 Å, 1 Zn at 2.51 Å (Sn–Se–Zn 79°) and 3 K (1 at 3.39, 1 at 3.51 and 1 at 3.66 Å). The shortest Zn–Sn distance is 3.17 Å, Sn–Sn 3.47 Å and K–K 3.99 Å.", "Formation energy: −0.926 eV per atom, from bcc K (space group Im-3m), hcp Zn (space group P6_3/mmc), grey Sn (space group Fd-3m) and trigonal Se (space group P3_121).", "Magnetism: no moments.", "r²SCAN had relaxed the crystal to 30.78 Å³ per atom.", "Band gap (r²SCAN0): 3.56 eV, indirect, from a point near k = (0.25, 0.25, 0) to Γ. At their nearest, the two edges' k-points lie 0.27 Å⁻¹ apart. The least direct gap is 3.61 eV, at Γ. On this structure r²SCAN's gap is 2.07 eV, and its least direct gap is 2.11 eV. Here k is in the reciprocal axes of the conventional cell. r²SCAN0 is meant for wide gaps. In our tests, those that it put under 5 eV were 0.8 eV too wide on average."]}, "run_times": {"this_calculation": ["The learned potential PET-MAD, first guess at the structure, which DFT may not use (44 atoms): 12 s on 4 vCPUs (Intel Xeon).", "r²SCAN single point, 3 runs (44 atoms): from 32 s (32 k-points) to 38 s (8 k-points, spin-polarised) on 16 vCPUs (Intel Xeon), summing to 1.8 min.", "r²SCAN single point (44 atoms, 4 k-points): 22 s on 4 vCPUs (AMD EPYC).", "r²SCAN relaxation (44 atoms, 8 k-points, 5 steps): 51 s on 16 vCPUs (Intel Xeon).", "r²SCAN0 relaxation (44 atoms, 4 k-points, 5 steps): 98 s on 32 vCPUs (AMD EPYC).", "r²SCAN single point with band energies, 2 runs (44 atoms, 8 k-points): 58 s (bands at 47 k-points) and 94 s (bands at 34 k-points) on 16 vCPUs (AMD EPYC).", "r²SCAN0 single point with band energies (44 atoms, 4 k-points, bands at 2 k-points): 48 s on 32 vCPUs (AMD EPYC).", "Together these used 2.7 vCPU-hours."]}}